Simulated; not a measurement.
{"formula": "Li2InPaBr8", "space_group": "P2/m", "property": "effective masses", "method": {"name": "r²SCAN+rVV10 without spin–orbit coupling or phonons, as the bare bands' conductivity masses, averaged over each edge's carriers at 300 K", "program": "The DFT code and BoltzTraP2 26.3.1"}, "notes": ["A carrier's mass is the harmonic mean over directions.", "The distance to the next band is the least at one k-point, among the states within 0.1 eV of the edge.", "A density-of-states mass gives the effective density of states at 300 K, and can lie under the conductivity mass where a band isn't parabolic.", "Values are capped at 50 mₑ. A heavier mass is only rough, and the interpolation's noise can make it far too light.", "In reality an actinide's 5f bands are much changed by spin–orbit coupling and by correlation, which are left out, so the figures for any edge that is made of them are only a rough guide.", "Coordinates of k are in the reciprocal axes of the conventional cell.", "The remaining notes are on the crystal's structure and ground state.", "Few compounds of Pa have been made, so a missing competing phase is likelier than usual.", "Where empty 5f levels set the gap, that in r²SCAN+rVV10 can be far narrower than a hybrid functional's, and we haven't tested it against measurement.", "With spin–orbit coupling a gap in r²SCAN+rVV10 is usually too narrow, so it needn't be nearer the real one than the gap without."], "caution": "Some of these results are doubtful; see the notes after them.", "values": {"electron_mass_mₑ": "over 50", "electron_masses_by_direction_mₑ": {"along a": "over 50", "normal to the ab plane": "over 50", "along b": "over 50"}, "electron_density_of_states_mass_mₑ": 28, "effective_density_of_conduction_states_at_300_K_per_cm3": 3.7e+21, "conduction_bottom_at": "zone-boundary point k = (0.5, 0, −0.5)", "distance_to_the_next_conduction_band_eV": 0.14, "hole_mass_mₑ": 0.87, "hole_masses_by_direction_mₑ": {"at 2° from [10−1]": 0.34, "along b": 2.3, "at 4° from [101]": 23}, "hole_density_of_states_mass_mₑ": 2.2, "effective_density_of_valence_states_at_300_K_per_cm3": 8e+19, "valence_top_at": "zone-boundary point k = (0, 0.5, 0.5)", "distance_to_the_next_valence_band_eV": 1.04}, "structure": {"cell": {"a": 6.428, "b": 9.269, "c": 6.617, "beta": 97.13}, "sites": [["Li", "2i", 0, 0.1712, 0], ["In", "1g", 0.5, 0, 0.5], ["Pa", "1h", 0.5, 0.5, 0.5], ["Br", "2m", 0.2106, 0, 0.8319], ["Br", "2n", 0.2565, 0.5, 0.8003], ["Br", "4o", 0.2568, 0.2854, 0.3123]], "relaxed_in": "r²SCAN+rVV10", "starting_structure": "a calculated one from the Alexandria database"}, "ground_state": {"method": "r²SCAN+rVV10", "program": "dft", "energy_above_hull_meV_per_atom": 100, "magnetic_order": "none"}, "notes_on_the_results": {"notes": ["Electrons, whose edge lies at the zone-boundary point k = (0.5, 0, −0.5): 330 mₑ along a, 1200 normal to the ab plane and 11000 along b, with a harmonic mean of 750. Their density-of-states mass, with all bands and valleys, is 28.1 mₑ. At the edge's own wavevector, the next band lies 0.25 eV higher. Among the states within 0.1 eV of the edge, that vertical distance falls to about 0.14 eV.", "HSE06 puts the conduction bottom at Γ, so the electrons' masses may differ from these.", "With spin–orbit coupling the conduction bottom is at Γ, so the electrons' masses may differ from these.", "The gap of these bands, 0.48 eV, is well under HSE06's with spin–orbit coupling, 1.12, so their edges may be other states than the real ones, or have other shapes."], "on_the_method": {"known_error": "We have no test on bands as narrow as its electrons', whose masses depend strongly on the functional, and whose real carriers often hop as small polarons."}}, "run_times": {"this_property": ["r²SCAN+rVV10 single point with band energies, 6 runs (12 atoms, 60 k-points): from 6 s (bands at 50 k-points) to 14 s (bands at 320 k-points) on 16 vCPUs (AMD EPYC), summing to 59 s.", "BoltzTraP2, band interpolation and Boltzmann transport (12 atoms, 5 bands, 820 irreducible k-points): 20 s on 4 vCPUs (AMD EPYC).", "Together these used 17 vCPU-minutes."]}}